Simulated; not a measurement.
{"formula": "CuMn2(PO4)3", "space_group": "P-1", "property": "altermagnetism and spin splitting", "method": {"name": "r²SCAN+U (U = 3 eV on Cu and 1.7 eV on Mn)", "program": "dft", "known_error": "Its classing of a given order agreed with a second analysis for all 137 antiferromagnets in our tests, so it is as sure as the calculated order and structure."}, "notes": ["These values belong to the calculated collinear order, which may well not be the real one, and another order would have others.", "The remaining notes are on the crystal's structure and ground state.", "In our tests on ten oxides and oxychlorides of divalent Cu, the gap in r²SCAN with a U missed measured ones by 0.4 eV on average, and was from 1.0 too narrow to 0.4 too wide.", "r²SCAN+U can choose the wrong magnetic order, or give one to a crystal that really has none.", "Where Cu is beyond divalent, the gap and the moments can be false: r²SCAN with a U gave both to LaCuO₃, whose films are paramagnetic metals (Wang et al., arXiv:2504.07369, 2025)."], "caution": "The crystal's structure or ground state is in some doubt; see the notes after the results.", "structure": {"cell": {"a": 8.083, "b": 8.365, "c": 8.352, "alpha": 60.44, "beta": 87.54, "gamma": 61.2}, "sites": [["Cu", "1a", 0, 0, 0], ["Cu", "1f", 0.5, 0, 0.5], ["Mn", "2i", 0.0627, 0.2928, 0.3531], ["Mn", "2i", 0.4302, 0.7167, 0.139], ["P", "2i", 0.2434, 0.199, 0.0471], ["P", "2i", 0.273, 0.4698, 0.4751], ["P", "2i", 0.2591, 0.7715, 0.7619], ["O", "2i", 0.0717, 0.3968, 0.8855], ["O", "2i", 0.092, 0.6339, 0.4924], ["O", "2i", 0.0539, 0.8372, 0.689], ["O", "2i", 0.2235, 0.0008, 0.0911], ["O", "2i", 0.2363, 0.8295, 0.9189], ["O", "2i", 0.2877, 0.5984, 0.2709], ["O", "2i", 0.257, 0.1932, 0.2338], ["O", "2i", 0.2623, 0.2853, 0.486], ["O", "2i", 0.331, 0.8957, 0.6067], ["O", "2i", 0.4443, 0.1534, 0.013], ["O", "2i", 0.454, 0.3514, 0.6323], ["O", "2i", 0.3943, 0.5255, 0.862]], "relaxed_in": "r²SCAN+U (U = 3 eV on Cu and 1.7 eV on Mn)", "starting_structure": "a calculated one from the Materials Project"}, "values": {"is_altermagnet": false, "largest_spin_moment_within_a_sphere_μB": 3.29}, "ground_state": {"method": "r²SCAN+U", "program": "dft", "energy_above_hull_meV_per_atom": 50, "magnetic_order": "antiferromagnetic", "kind_of_order_is_decided_in_this_method": false}, "notes_on_the_results": {"notes": ["In the calculated order, spins are parallel out to 2.96 Å, and opposed in half of the Cu2–Mn1 pairs at 3.01 Å and in all of the Mn1–Mn2 pairs at 4.36 Å. An element's sites are numbered as they come in the structure. The real crystal's pattern can be another.", "It isn't an altermagnet, since a translation takes one spin's atoms to the other's, which makes the two spins' bands the same at every k-point. None of the orders that were searched is one.", "The remaining notes are on the crystal's structure and ground state.", "The crystal's relaxation moved far from the starting structure.", "The magnetic order is undecided, since the lowest states are too close to rank with confidence."]}}